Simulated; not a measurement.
{"formula": "K2CeAcSe4", "space_group": "P2/m", "property": "band gap", "method": {"name": "HSE06, without phonons or spin–orbit coupling", "program": "dft", "known_error": "We have no test on such magnets, and in our tests on 44 magnetic insulators of 3d metals HSE06 missed the measured gap by 0.7 eV on average."}, "notes": ["Whether the gap is direct is judged in the zone of the magnetic cell, which is twice as large as the crystal's primitive cell and folds its bands.", "Spin–orbit coupling, which is left out, splits a partly filled f shell, and may change this gap markedly.", "The remaining notes are on the crystal's structure and ground state.", "r²SCAN leaves the 4f electron of trivalent Ce at the Fermi level, which can make an insulator a metal. A partly filled 4f shell has several states in r²SCAN, and a calculation can end in one that is up to 0.1 eV per atom above the lowest.", "r²SCAN+rVV10 can choose the wrong magnetic order, or give one to a crystal that really has none."], "caution": "The crystal's structure or ground state is in some doubt; see the notes after the results.", "values": {"band_gap_eV": 3.12, "gap_type": "indirect, but nearly direct", "least_direct_gap_eV": 3.14, "band_gap_with_spin_orbit_eV": null}, "structure": {"cell": {"a": 7.731, "b": 4.46, "c": 7.982, "beta": 108.89}, "sites": [["K", "1a", 0, 0, 0], ["K", "1e", 0.5, 0.5, 0], ["Ce", "1f", 0, 0.5, 0.5], ["Ac", "1g", 0.5, 0, 0.5], ["Se", "2m", 0.2301, 0, 0.7154], ["Se", "2n", 0.2504, 0.5, 0.2796]], "relaxed_in": "r²SCAN+rVV10", "starting_structure": "a calculated one from the Alexandria database"}, "ground_state": {"method": "r²SCAN+rVV10", "program": "dft", "energy_above_hull_meV_per_atom": 6, "band_gap_eV": 1.07, "band_gap_with_spin_orbit_eV": 1.01, "magnetic_order": "antiferromagnetic", "kind_of_order_is_decided_in_this_method": false}, "notes_on_the_results": {"notes": ["HSE06 with spin–orbit coupling isn't set up here for magnets. The change that the coupling makes in r²SCAN+rVV10 would leave a gap of 3.06 eV, but what it does to this partly filled shell there needn't hold in HSE06.", "The remaining notes are on the crystal's structure and ground state.", "The magnetic order is undecided, since the lowest states are too close to rank with confidence.", "The gap depends on the order: in r²SCAN+rVV10 and on the same k-points, another state, with a net moment of 1.0 μB per formula unit, has a gap that is 0.08 eV narrower."]}, "run_times": {"this_property": ["HSE06 single point with band energies (16 atoms, 8 k-points, bands at 5 k-points, spin-polarised): 6.9 min on 32 vCPUs (Intel Xeon)."]}}